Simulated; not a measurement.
{"material": "amorphous SrTiO₃", "defect": "Sr vacancy", "method": "These results are calculated by density functional theory, in the hybrid HSE06 unless a key names another functional. The film is modelled by 6 periodic cells, with no surface, which were chosen from 8 for a low energy and a wide gap. First the learned potential PET-MAD-S 1.6 quenched them from the melt at about 60 K/ps, with springs to keep hot anions from pairing. r²SCAN then aged each by keeping whichever of over 100 local disturbances lowered it, and r²SCAN+rVV10 relaxed it to zero stress. Plain r²SCAN then relaxed its atoms once more. Each site is a random Sr atom of a cell. The film only relaxes about the defect, and isn't melted or annealed with it. The search can move the defect by a bond or more, and to another place at each charge. Our plane-wave PAW DFT code relaxed each charge at fixed volume and spin, first in r²SCAN (500 eV) from distorted starts and from the neighbouring charges' structures, and then in HSE06 (450 eV) from the best of those, at Γ. Spin–orbit coupling and zero-point motion are left out. Charged cells have Kumagai and Oba's correction, and vertical levels that of Gake et al., both in our own code, with the film's dielectric constants from perturbation theory in r²SCAN, at Γ in one to three of its cells.", "known_error": "In our tests, mostly on vacancies, H and main-group guests in oxides and nitrides, a site's thermodynamic level in HSE06 moved by 0.05 eV in VASP at the same structures (root mean square), by 0.2 in a cell four times as large, and by 0.2 with 60% more starts, which moved a mean of six sites by 0.1. Most hardly moved, and a few by 1 eV or more. Those starts moved HSE06's vertical levels by 0.4 eV, and formation energies in both HSE06 and r²SCAN by 0.2, apart from two sites in Si₃N₄. Where we compared them, HSE06's gaps of such cells lay from about 1.5 eV under measured ones (SiO₂ and AlN) to about 1 over (Nb₂O₅), so whether a level near an edge is in a real film's gap isn't settled.", "check_against_measurements": "In HSE06, eleven vertical levels in amorphous oxides were 0.9 eV from measured absorption, photoemission and detrapping energies (root mean square), which misses our bar of 0.6, though an absorption also has the attraction that these leave out. The error in a change was 1.2 eV, against 2.1 for predicting none. HSE06's thermodynamic levels in two silicate glasses failed against redox potentials in melts: under 80% of pairs were in order, and changes were worse than predicting none. A melt compensates each charge and these cells don't, and the errors follow the defect's charge, by about 1 eV for each unit.", "definitions": "A level is the Fermi level at which two relaxed charges are equal in energy, whatever barrier lies between them. A vertical level keeps the atoms of its first charge, and has no attraction between electron and hole. Each method's edges are its own highest filled and lowest empty levels of the same cell with nothing added. They can be tail states, and they and the film's own traps can lie on the miscoordinated atoms that a fast quench leaves. U is the level at which a charge gains an electron less that at which it loses one. It is given only at sites where every carrier is on or beside the defect, so its mean needn't be the difference of the mean levels. A carrier counts as spread if under about half of it lies in a sphere of 15 atoms' volume. So small a cell can't hold a shallow, hydrogen-like state. A state with no unpaired electron is spin-restricted. Each method has its own state of each charge, which is the lowest that it found, except that one with a spread carrier has to be 0.7 eV lower to count, and one with a carrier trapped elsewhere 0.5 eV. Charges that weren't tried can be lower, as the film itself can trap further carriers. A bond is any contact within 0.45 Å of the covalent radii's sum that no third atom bridges at over 80°. Formation energies have the Fermi level at the method's own valence edge, and exchange atoms with fcc Sr. They leave out what the glass itself gained, where undoing the defect shows a gain. That as first relaxed is of the vacancy where it was made, with no search. An atom's spin or share is that in its Voronoi cell.", "charges_tried": ["0", "−1", "−2"], "site": "3 of 6", "place_angstrom": [2.66, 0.68, 4.68], "bonds_of_the_Sr_that_was_there_in_r2scan": "O at 2.50, O at 2.55, O at 2.58, O at 2.72, O at 2.73, O at 2.75, O at 2.82, O at 2.94, O at 3.01 Å", "the_host_cells_atoms_by_number_of_bonds_in_r2scan": {"O": {"3": 5, "4": 50, "5": 7, "6": 1}, "Sr": {"6": 7, "7": 8, "8": 5, "9": 1}, "Ti": {"4": 3, "5": 11, "6": 7}}, "structure_before_relaxing_made_from_the_r2scan_host": {"lattice_angstrom": [[11.276, 0.061, 0.362], [0.058, 11.04, -0.125], [0.376, -0.13, 12.025]], "positions_angstrom": {"O1": [2.14, 9.88, 2.9], "O2": [3.63, 4.56, 11.23], "O3": [3.22, 4.97, 8.41], "O4": [2.1, 11.0, 0.43], "O5": [11.29, 9.67, 11.74], "O6": [5.73, 1.64, 10.66], "O7": [7.1, 1.14, 0.83], "O8": [6.98, 6.11, 3.68], "O9": [2.59, 9.4, 5.46], "O10": [4.28, 10.55, 9.58], "O11": [4.63, 5.08, 3.17], "O12": [5.54, 3.71, 0.81], "O13": [1.53, 6.75, 10.02], "O14": [5.35, 9.68, 12.7], "O15": [8.97, 7.04, 8.96], "O16": [0.37, 9.31, 8.55], "O17": [8.07, 4.92, 1.52], "O18": [10.39, 0.98, 8.86], "O19": [9.94, 7.05, 2.75], "O20": [-0.15, 11.78, 5.2], "O21": [0.63, 2.52, 0.6], "O22": [6.67, 8.73, 8.62], "O23": [0.37, 2.01, 3.26], "O24": [2.42, 8.28, 0.55], "O25": [10.29, 5.78, 11.93], "O26": [4.2, 2.72, 5.02], "O27": [6.93, 2.51, 6.36], "O28": [7.71, 4.92, 7.4], "O29": [10.54, 0.25, 1.98], "O30": [6.43, 3.23, 3.22], "O31": [10.13, 1.13, 11.49], "O32": [0.64, 5.27, 1.4], "O33": [10.93, 3.56, 9.68], "O34": [10.04, 6.41, 5.45], "O35": [6.11, 11.62, 7.82], "O36": [1.06, 6.45, 7.1], "O37": [7.2, 9.19, 2.48], "O38": [3.29, 2.39, 9.82], "O39": [5.06, 2.98, 8.04], "O40": [6.09, 7.84, 5.69], "O41": [0.86, 4.46, 4.18], "O42": [3.58, 0.94, 7.33], "O43": [8.44, 3.21, 11.34], "O44": [5.76, 6.49, 1.13], "O45": [10.09, 4.33, 3.09], "O46": [8.73, 1.11, 3.95], "O47": [5.36, 5.22, 5.94], "O48": [4.18, 8.35, 2.67], "O49": [6.08, 4.64, 9.6], "O50": [1.18, 0.4, 10.26], "O51": [10.3, 9.67, 4.11], "O52": [8.26, 2.51, 8.84], "O53": [4.23, 1.44, 2.59], "O54": [9.02, 9.31, 6.89], "O55": [5.28, 0.24, 5.3], "O56": [1.52, 2.73, 6.12], "O57": [1.11, 7.37, 3.73], "O58": [2.7, 3.57, 2.29], "O59": [9.91, 3.28, 6.23], "O60": [3.58, 7.83, 8.31], "O61": [3.52, 6.88, 4.87], "O62": [9.04, 9.82, 9.95], "O63": [7.53, 8.25, 11.92], "Sr64": [7.97, 4.18, 5.0], "Sr65": [3.69, 2.02, 12.33], "Sr66": [10.15, 5.21, 7.72], "Sr67": [8.67, 10.24, 0.58], "Sr68": [9.08, 2.47, 1.73], "Sr69": [6.44, 10.2, 10.55], "Sr70": [2.88, 4.71, 5.82], "Sr71": [5.87, 6.55, 7.92], "Sr72": [1.45, 1.84, 8.29], "Sr73": [8.78, 0.91, 6.92], "Sr74": [6.44, 11.49, 3.05], "Sr75": [0.22, 8.78, 1.76], "Sr76": [10.63, 7.65, 10.56], "Sr77": [1.16, 4.5, 11.0], "Sr78": [7.72, 5.71, 11.25], "Sr79": [0.17, 8.72, 6.07], "Sr80": [8.3, 8.18, 4.55], "Sr81": [3.26, 5.99, 1.32], "Sr82": [2.47, 9.2, 10.27], "Sr83": [4.75, 9.56, 6.96], "Ti84": [6.33, 5.07, 2.27], "Ti85": [11.11, 6.03, 4.12], "Ti86": [11.38, 2.72, 5.44], "Ti87": [0.38, 0.63, 0.08], "Ti88": [5.36, 6.47, 4.74], "Ti89": [2.29, 6.6, 8.41], "Ti90": [4.55, 3.09, 3.28], "Ti91": [6.87, 2.4, 11.86], "Ti92": [0.91, 3.57, 2.28], "Ti93": [6.06, 8.39, 1.34], "Ti94": [9.81, 5.61, 1.68], "Ti95": [2.75, 8.32, 4.05], "Ti96": [10.36, 0.39, 3.93], "Ti97": [4.26, 4.02, 9.63], "Ti98": [9.67, 2.36, 10.08], "Ti99": [4.56, 1.1, 8.98], "Ti100": [6.92, 3.5, 8.09], "Ti101": [8.45, 8.73, 8.5], "Ti102": [3.23, 9.59, 1.41], "Ti103": [5.26, 1.64, 6.4], "Ti104": [10.87, 10.64, 9.9]}}, "gap_in_hse06_ev": 4.63, "gap_in_r2scan_ev": 3.29, "levels": [{"charges": "0/−1", "above_valence_edge_in_hse06_ev": 1.89, "below_conduction_edge_in_hse06_ev": 2.74, "above_valence_edge_in_r2scan_ev": 0.91}, {"charges": "−1/−2", "above_valence_edge_in_hse06_ev": 1.24, "below_conduction_edge_in_hse06_ev": 3.39, "above_valence_edge_in_r2scan_ev": 0.55}, {"charges": "0/−2", "above_valence_edge_in_hse06_ev": 1.57, "below_conduction_edge_in_hse06_ev": 3.06, "above_valence_edge_in_r2scan_ev": 0.73}], "vertical_levels": [{"from_charge": "−1", "to_charge": "−2", "above_valence_edge_in_hse06_ev": 3.26, "below_conduction_edge_in_hse06_ev": 1.37}], "u_by_charge_in_hse06_ev": {"−1": -0.65}, "neutral_formation_energy_as_first_relaxed_in_r2scan_ev": 8.83, "states_in_hse06": [{"charge": "0", "unpaired_electrons": 0, "carriers": "on or beside the defect", "lowest_of_the_charges_tried_at_fermi_levels": "below 1.57 eV", "formation_energy_in_r2scan_ev": 8.4, "new_bonds_between_anions": ["O9–O61 at 1.47 Å"], "other_minima": [{"uncorrected_energy_over_this_in_hse06_ev": 0.65, "unpaired_electrons": 2, "carriers": "some trapped elsewhere in the film"}], "unpaired_electrons_tried_in_either_method": [0, 2], "starts": {"HSE06": 3, "r²SCAN": 24}, "largest_force_ev_per_angstrom": 0.027, "relaxed_positions_of_atoms_that_moved_over_0.15_angstrom": {"O1": [2.42, 9.81, 2.98], "O3": [3.34, 5.11, 8.37], "O6": [5.76, 1.6, 10.83], "O7": [7.19, 1.12, 1.01], "O9": [2.68, 8.9, 5.65], "O11": [4.54, 5.01, 3.03], "O12": [5.64, 3.82, 0.74], "O14": [5.39, 9.61, 12.96], "O15": [9.13, 7.04, 8.82], "O20": [-0.25, 11.87, 5.3], "O23": [0.08, 2.09, 3.26], "O24": [2.56, 8.4, 0.64], "O28": [7.57, 5.04, 7.3], "O34": [10.22, 6.5, 5.4], "O35": [6.34, 11.58, 8.2], "O36": [1.03, 6.47, 7.25], "O40": [6.19, 8.01, 5.6], "O42": [3.77, 0.89, 7.38], "O45": [10.01, 4.5, 3.18], "O46": [8.71, 0.81, 3.98], "O47": [5.0, 5.58, 5.73], "O48": [4.34, 7.79, 3.14], "O51": [10.59, 9.62, 4.2], "O52": [8.42, 2.8, 8.74], "O53": [4.41, 1.53, 2.33], "O55": [5.66, 0.32, 5.5], "O56": [1.07, 3.18, 6.51], "O57": [1.37, 7.14, 3.45], "O59": [9.74, 3.33, 6.01], "O60": [3.52, 7.95, 8.42], "O61": [3.29, 7.56, 5.62], "Sr64": [7.82, 4.3, 5.0], "Sr66": [10.2, 5.04, 7.7], "Sr68": [9.06, 2.45, 2.0], "Sr70": [2.72, 4.77, 5.83], "Sr71": [5.68, 6.56, 7.82], "Sr72": [1.55, 1.61, 8.19], "Sr73": [8.6, 0.91, 6.92], "Sr74": [6.35, 11.35, 3.09], "Sr78": [7.65, 5.57, 11.26], "Sr79": [0.12, 8.61, 6.19], "Sr80": [8.45, 8.25, 4.54], "Sr83": [4.88, 9.66, 7.03], "Ti87": [0.21, 0.72, 0.05], "Ti88": [5.4, 6.81, 4.56], "Ti91": [6.9, 2.32, 12.0], "Ti95": [2.77, 8.23, 3.88], "Ti99": [4.75, 1.11, 9.06], "Ti102": [3.19, 9.9, 1.32], "Ti103": [5.12, 1.76, 6.31]}}, {"charge": "−1", "unpaired_electrons": 1, "carriers": "on or beside the defect", "formation_energy_in_r2scan_ev": 9.31, "correction_included_in_hse06_ev": 0.34, "atoms_with_most_spin": [{"atom": "O9", "spin": 0.87, "from_where_the_vacancy_was_made_angstrom": 2.6, "bonds": "Ti at 1.92, Sr at 2.61, Sr at 2.73 Å"}, {"atom": "O61", "spin": 0.14, "from_where_the_vacancy_was_made_angstrom": 4.8, "bonds": "Ti at 1.82, Ti at 2.00, Sr at 2.47 Å"}], "other_minima": [{"uncorrected_energy_over_this_in_hse06_ev": 1.79, "unpaired_electrons": 1, "carriers": "some trapped elsewhere in the film"}], "unpaired_electrons_tried_in_either_method": [1], "starts": {"HSE06": 4, "r²SCAN": 12}, "largest_force_ev_per_angstrom": 0.013, "relaxed_positions_of_atoms_that_moved_over_0.15_angstrom": {"O1": [2.4, 9.77, 2.94], "O3": [3.4, 5.13, 8.32], "O7": [7.19, 1.13, 0.97], "O8": [6.9, 6.24, 3.58], "O14": [5.4, 9.66, 12.97], "O15": [9.11, 7.04, 8.89], "O20": [-0.26, 11.9, 5.29], "O23": [0.12, 2.11, 3.25], "O24": [2.57, 8.39, 0.57], "O34": [10.23, 6.53, 5.38], "O35": [6.34, 11.57, 8.17], "O42": [3.8, 0.91, 7.35], "O45": [10.05, 4.5, 3.13], "O46": [8.71, 0.88, 3.95], "O47": [5.36, 5.32, 5.74], "O48": [4.43, 7.91, 3.0], "O51": [10.52, 9.66, 4.19], "O52": [8.39, 2.7, 8.77], "O53": [4.43, 1.55, 2.3], "O55": [5.74, 0.31, 5.5], "O56": [1.11, 3.18, 6.49], "O57": [1.35, 7.18, 3.42], "O59": [9.77, 3.39, 5.99], "O60": [3.52, 7.98, 8.3], "O61": [3.45, 7.04, 5.25], "Sr64": [7.77, 4.35, 5.03], "Sr66": [10.24, 5.09, 7.67], "Sr68": [9.04, 2.48, 1.97], "Sr71": [5.74, 6.54, 7.81], "Sr72": [1.56, 1.59, 8.15], "Sr73": [8.6, 0.9, 6.92], "Ti87": [0.25, 0.72, 0.06], "Ti88": [5.31, 6.68, 4.63], "Ti95": [2.87, 8.15, 3.93], "Ti99": [4.76, 1.11, 9.04], "Ti102": [3.19, 9.86, 1.33], "Ti103": [5.17, 1.75, 6.3]}}, {"charge": "−2", "unpaired_electrons": 0, "lowest_of_the_charges_tried_at_fermi_levels": "above 1.57 eV", "formation_energy_in_r2scan_ev": 9.86, "correction_included_in_hse06_ev": 0.89, "unpaired_electrons_tried_in_either_method": [0, 2], "starts": {"HSE06": 2, "r²SCAN": 9}, "largest_force_ev_per_angstrom": 0.023, "relaxed_positions_of_atoms_that_moved_over_0.15_angstrom": {"O3": [3.38, 5.09, 8.36], "O7": [7.2, 1.16, 0.96], "O9": [2.58, 9.25, 5.53], "O12": [5.65, 3.84, 0.75], "O15": [9.15, 7.03, 8.9], "O20": [-0.27, 11.85, 5.29], "O22": [6.72, 8.58, 8.64], "O23": [0.19, 2.08, 3.29], "O35": [6.35, 11.57, 8.19], "O42": [3.8, 0.94, 7.34], "O52": [8.39, 2.68, 8.78], "O53": [4.47, 1.58, 2.32], "O55": [5.75, 0.31, 5.52], "O56": [1.16, 3.11, 6.49], "O59": [9.8, 3.33, 6.06], "O61": [3.47, 6.79, 4.72], "Sr66": [10.24, 5.08, 7.7], "Sr72": [1.59, 1.59, 8.2], "Sr73": [8.62, 0.89, 6.95], "Ti99": [4.77, 1.12, 9.04], "Ti103": [5.18, 1.76, 6.31]}}]}